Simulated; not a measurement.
{"formula": "YCo2Al3", "space_group": "Cmcm", "property": "Bader charges", "method": {"name": "r²SCAN, with Bader's analysis of the density", "program": "our DFT code", "known_error": "In our tests on over 100 crystals, our DFT code's and VASP's mean charges of an element differed by 0.01 e in the median, and by about 0.3 e at most, in perchlorates, where our DFT code's match a calculation with all the electrons."}, "notes": ["Sites are numbered by element in the order of the structure's list, and are given only where an element's atoms differ by 0.05 e or more.", "A Bader charge is not an oxidation state: in a salt it's usually smaller, and in an alloy it also counts how the atoms share the space.", "Our own script averages the atoms' charges, and gives any maximum of the density on a bond between two like atoms of a non-metal or metalloid to those atoms.", "Electrons between the atoms, as in an electride, count as an atom's unless the density has a maximum there.", "The remaining notes are on the crystal's structure and ground state.", "r²SCAN puts the magnetic metals Cr, Fe and Co too low in energy beside many of their compounds, so one that has been made can seem unstable, most of all where that element is among its competing phases."], "caution": "The crystal's structure or ground state is in some doubt; see the notes after the results.", "values": {"mean_charges_e": {"Y": 1.58, "Co": -2.63, "Al": 1.22}, "charges_of_unlike_sites_e": {"Al1": 1.38, "Al2": 1.15}, "mean_basin_volumes_Å3": {"Y": 16.2, "Co": 23.6, "Al": 10.4}}, "structure": {"cell": {"a": 9.31, "b": 7.757, "c": 5.237}, "sites": [["Y", "4c", 0, 0.1435, 0.25], ["Co", "8e", 0.2851, 0, 0], ["Al", "4c", 0, 0.5314, 0.25], ["Al", "8g", 0.1882, 0.7761, 0.25]], "relaxed_in": "r²SCAN", "starting_structure": "a calculated one from the Alexandria database"}, "ground_state": {"method": "r²SCAN", "program": "our DFT code", "energy_above_hull_meV_per_atom": 82, "magnetic_order": "antiferromagnetic", "kind_of_order_is_decided_in_this_method": false}, "notes_on_the_results": {"notes": ["The remaining notes are on the crystal's structure and ground state.", "Another structure of this formula, one built by analogy with a form of YNi₂Al₃, in space group P6/mmm, lies 25 meV per atom below the crystal.", "The magnetic order is undecided, since the lowest states are too close to rank with confidence. DFT often gives a metal weak moments that the real one lacks, so this one's may not be real."]}, "run_times": {"this_property": ["Our DFT code, r²SCAN single point with Bader charges (12 atoms, 490 k-points, spin-polarised): 1.7 min on 16 vCPUs (Intel Xeon)."]}}